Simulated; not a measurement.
{"formula": "LaAsO4", "space_group": "I4_1/a", "property": "vacancy", "of": {"defect": "As vacancy", "charge": 0}, "method": {"name": "r²SCAN supercell, relaxed in a fixed cell", "program": "dft", "known_error": "In 25 pure metals the vacancy's energy was 0.3 eV from the measured one on average and up to 1.1 eV off, and five vacancies other than O's in compounds with a gap were 0.2 to 1.1 eV too low; no alloy or metallic compound was checked, and of magnetic compounds only two oxides, whose O vacancies were 0.3 and 0.9 eV too high."}, "notes": ["It is in a supercell of 60 atoms that repeats every 10.1 Å.", "In the compound the chemical potential of As is at most its element's, and wherever it is lower, the vacancy costs less by as much.", "Only the neutral defect was calculated, though in a crystal with a gap a charged one may cost less.", "The remaining notes are on the crystal's structure and ground state.", "A real form can lie above another if it is made at high pressure or temperature. DFT can also misrank two forms, as r²SCAN puts rutile above anatase, and hcp Co above bcc.", "The gap in r²SCAN is typically 20 to 30% too narrow, by our tests."], "caution": "Some of these results are doubtful; see the notes after them.", "structure": {"origin_choice": 2, "cell": {"a": 5.189, "c": 11.881}, "sites": [["La", "4a", 0, 0.25, 0.125], ["As", "4b", 0, 0.25, 0.625], ["O", "16f", 0.129, 0.0061, 0.7014]], "relaxed_in": "r²SCAN", "starting_structure": "a calculated one from the Materials Project"}, "values": {"formation_energy_with_its_atom_put_in_its_element_eV": 9.43, "the_same_with_no_atom_moved_eV": 13.39, "element_as": "black As (space group Cmce, not its usual form)", "change_of_net_moment_muB": 1.0}, "ground_state": {"method": "r²SCAN", "program": "dft", "energy_above_hull_meV_per_atom": 8, "magnetic_order": "none"}, "notes_on_the_results": {"notes": ["Relaxing moves the nearest atoms: 4 O by between 1.29 Å inwards and 0.44 Å outwards. That counts only the distance from the site, and the whole move is up to 1.78 Å. The distances that shorten by 0.4 Å or more, to under 3.6 Å, are 1 O–O from 2.72 to 1.33 Å, 1 O–O from 2.86 to 1.36 Å, 1 La–O from 4.41 to 3.45 Å, 1 La–O from 5.14 to 3.56 Å, 1 O–O from 2.72 to 2.24 Å, 1 O–O from 4.77 to 3.16 Å and 1 more, which may include new bonds.", "The crystal's gap in r²SCAN is 4.95 eV, and the vacancy leaves 1.0 electrons in it, about 0.3 eV above the valence band, and 6.0 electrons in it, about 0.9 eV above the valence band, and 1.0 empty states in it, about 2.2 eV above the valence band.", "Many real oxides, nitrides and halides trap a hole on one or two anions beside a cation's vacancy, and a functional without exact exchange tends to spread it. So such a vacancy's empty levels may lie much deeper in the gap, and nothing here shows that it is a shallow acceptor.", "One La lies 6.5 Å away, about as far as the supercell reaches, yet its bond to one O, which is 4.1 Å from the defect, goes from 2.51 to 2.74 Å. So the distortion may be that of the defect and its copies together, and a lone one's may differ. A learned potential (PET-OMat) gave DFT its first guess. It also pushed the atoms around this vacancy to look for other minima, and the lowest that it reached in that way led DFT to the form that counts. Such a search can miss a still lower one. Five further starting structures for DFT had a new bond or two between the vacancy's anions, or one anion moved into the empty site. Those gave no clearly lower form. Also relaxed: the same site from a starting structure with bonded anions, 0.07 eV higher (its largest move is O's 1.60 Å, its shortest new contact is O–O at 1.33 Å and its highest filled level lies about 1.0 eV above the valence band); the same site from a starting structure with bonded anions, 0.43 eV higher (its largest move is O's 1.34 Å, its shortest new contact is O–O at 1.37 Å and its highest filled level lies about 2.3 eV above the valence band); the same site from a starting structure with bonded anions, 1.32 eV higher (its largest move is O's 1.21 Å, its shortest new contact is O–O at 1.22 Å and its highest filled level lies about 1.5 eV above the valence band); the same site from a starting structure with bonded anions, 2.17 eV higher; the same site from the undistorted crystal, 3.20 eV higher.", "The remaining notes are on the crystal's structure and ground state.", "The crystal lies 8 meV per atom above another structure of this formula, one from the Materials Project in space group P2_1/c."]}, "run_times": {"this_property": ["The learned potential PET-OMat, relaxations of a supercell with a vacancy (59 atoms, 1 defect position): 97 s on 16 vCPUs (AMD EPYC).", "r²SCAN relaxation in a fixed cell, 15 runs (2×2×2 k-mesh): from 18 s (59 atoms, 7 steps) to 86 s (59 atoms, spin-polarised, 9 steps) on 16 vCPUs (AMD EPYC), summing to 10 min.", "r²SCAN single point, 17 runs (59 atoms, spin-polarised): from 12 s (2×2×2 k-mesh) to 72 s (3×3×3 k-mesh) on 16 vCPUs (AMD EPYC), summing to 8.7 min.", "r²SCAN single point, 2 runs (12 atoms): 7 s (40 k-points) and 9 s (135 k-points) on 4 vCPUs (AMD EPYC).", "Together these used 5.5 vCPU-hours.", "Its runs, timed or not, include those on the perfect crystal, but not any shared ones behind its element's energy."]}}